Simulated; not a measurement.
{"formula": "Fe3B2", "space_group": "P4/mbm", "property": "surface energy and work function", "of": {"face": "(2 0 1)", "termination": "B, with Fe at 0.16 Å beneath it as cut"}, "method": {"name": "r²SCAN on a slab", "program": "dft", "known_error": "In our r²SCAN tests on four faces of Fe and Ni, work functions were 0.25 to 1.0 eV too low, and Fe's mean surface energy matched measurement; other magnets' are untested."}, "notes": ["The slab was started in the crystal's magnetic order, and no other was tried at the face.", "The surface stress is rough: in our test on one face of a metal, it went from 0.8 to 1.9 N/m with the mesh and the thickness.", "The moments are sizes, for each element's outermost atoms, however deep those lie. Each is within a sphere whose radius is about 0.4 of its atom's shortest bond, so a change in that bond at the face changes the value by that alone.", "The cut breaks 45.2 Fe–Fe (2.50 to 2.90 Å) and 36.2 Fe–B (2.18 to 2.22 Å) bonds per nm², for the two new faces together.", "The slab is bare and stoichiometric. A learned potential (PET-OMat) chose its cut and starting positions, from which r²SCAN relaxed it. A reconstruction may have been missed, and no other thickness was tried.", "The remaining notes are on the crystal's structure and ground state.", "r²SCAN can give a metal moments that are too large, or that the real one lacks, and can choose the wrong order."], "values": {"surface_energy_J_per_m2": 2.51, "work_function_eV": 5.01, "tensile_surface_stress_averaged_over_directions_N_per_m": 3.4, "outer_atoms_move_out_from_slab_middle_A": {"B": -0.09}, "moment_within_spheres_of_topmost_atoms_μB": {"Fe": 2.42}, "their_moment_within_spheres_in_the_crystal_μB": {"Fe": 2.36}}, "structure": {"cell": {"a": 5.525, "c": 2.896}, "sites": [["Fe", "2a", 0, 0, 0], ["Fe", "4h", 0.1757, 0.6757, 0.5], ["B", "4g", 0.3848, 0.8848, 0]], "relaxed_in": "r²SCAN", "starting_structure": "a calculated one from the Open Quantum Materials Database", "slab": {"atoms": 60, "thickness_A": 12.0, "surface_cell": {"a": 5.52, "b": 8.0, "gamma": 90.0}}}, "ground_state": {"method": "r²SCAN", "program": "dft", "energy_above_hull_meV_per_atom": 0, "magnetic_order": "ferromagnetic"}, "run_times": {"this_property": ["The learned potential PET-OMat, first guess at the structure, which DFT may not use (10 atoms): 8 s on 4 vCPUs (AMD EPYC).", "The learned potential PET-OMat, screening and relaxations of candidate slabs, 3 runs (at most 96 atoms): from 38 s (1 face) to 2.4 min (11 faces) on 16 vCPUs (AMD EPYC), summing to 3.9 min.", "r²SCAN relaxation in a fixed cell, 5 runs (spin-polarised, cell with vacuum): from 32 s (20 atoms, 91 k-points, 5 steps) to 2.1 min (60 atoms, 35 k-points, 5 steps) on 16 vCPUs (AMD EPYC), summing to 6.9 min.", "r²SCAN single point, 10 runs (spin-polarised): from 19 s (10 atoms, 2,280 k-points) to 2.8 min (60 atoms, 70 k-points, cell with vacuum) on 16 vCPUs (AMD EPYC), summing to 11 min.", "Together these used 5.9 vCPU-hours.", "These runs were for 5 cuts of its faces together."]}}